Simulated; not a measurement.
{"material": "amorphous Hf₅₀La₃₉Zr₁₁ oxynitride with 13% N", "nominal_atomic_percent": {"Hf": 18.55, "La": 14.47, "N": 8.18, "O": 54.72, "Zr": 4.08}, "how_its_cells_were_made": "The learned potential PET-MAD-S 1.6 cooled 6 melts of about 97 atoms (starting temperature 4300 to 4500 K) at 96 to 99 K/ps, with its pressure corrected to DFT's, to 45% of their starting temperature, and then to 300 K in a few ps. VASP, in r²SCAN+rVV10 without spin, then relaxed each glass's atoms and volume at 0 K. Springs kept the hot anions from pairing. So fast a quench leaves more disorder than a real glass has, and the composition may really crystallise or unmix.", "cell": "Number 4 of 6. One cell's values scatter about the glass's.", "atoms_in_the_cell": {"Hf": 18, "La": 14, "N": 8, "O": 53, "Zr": 4}, "structure": {"method": "A learned potential's quench, last relaxed in r²SCAN+rVV10 by our DFT code.", "cubic_cell_side_angstrom": 11.186, "positions_angstrom": {"Hf": [[9.29, 7.64, 8.1], [4.2, 11.11, 11.16], [3.19, 6.97, 6.41], [9.27, 10.04, 5.79], [9.0, 3.39, 7.23], [7.4, 10.11, 2.37], [11.18, 2.24, 5.02], [2.93, 3.35, 6.26], [0.74, 1.91, 8.6], [9.17, 0.91, 10.76], [5.77, 7.48, 1.7], [2.9, 6.29, 0.77], [6.86, 9.15, 10.31], [6.31, 1.94, 1.62], [1.85, 8.95, 1.74], [0.1, 3.71, 0.58], [4.16, 9.39, 3.84], [3.47, 0.39, 8.21]], "La": [[10.64, 11.04, 2.68], [7.95, 4.11, 10.52], [5.95, 9.13, 6.96], [6.74, 1.05, 8.61], [10.2, 7.2, 1.13], [0.61, 9.62, 9.68], [6.1, 5.16, 7.32], [3.74, 3.5, 10.17], [2.98, 1.64, 2.94], [6.18, 1.43, 5.17], [1.39, 10.08, 5.84], [0.91, 5.71, 8.91], [5.19, 4.82, 3.74], [8.83, 4.32, 3.39]], "N": [[10.59, 0.3, 5.17], [0.0, 9.31, 1.1], [5.41, 9.84, 9.09], [2.73, 2.37, 8.11], [2.95, 10.24, 9.73], [6.16, 8.72, 3.52], [1.34, 6.89, 2.1], [2.96, 5.8, 10.03]], "O": [[10.33, 5.09, 10.75], [10.87, 8.71, 5.24], [3.7, 8.95, 5.73], [7.22, 0.83, 3.05], [7.5, 7.84, 8.96], [11.05, 0.69, 10.06], [7.58, 10.93, 6.43], [9.05, 2.33, 8.97], [8.14, 8.06, 6.2], [1.38, 0.09, 7.84], [7.06, 6.24, 2.64], [1.99, 1.76, 5.33], [4.82, 6.4, 5.41], [7.17, 2.75, 7.02], [1.08, 3.33, 10.01], [2.38, 8.15, 11.1], [5.9, 4.09, 9.43], [2.86, 4.05, 4.13], [9.51, 6.76, 3.71], [4.64, 5.73, 1.59], [7.6, 8.43, 1.03], [0.43, 2.12, 3.03], [4.84, 3.47, 6.0], [7.4, 5.41, 5.11], [4.61, 1.25, 9.62], [2.77, 10.91, 1.33], [8.14, 10.64, 9.76], [2.1, 7.94, 7.99], [7.25, 1.83, 10.92], [10.57, 6.4, 7.09], [11.1, 2.94, 7.1], [5.23, 2.59, 3.28], [11.17, 4.63, 4.68], [9.75, 2.52, 0.71], [10.03, 9.43, 7.65], [2.07, 4.29, 1.33], [2.51, 5.14, 7.04], [2.03, 9.87, 3.6], [4.39, 1.85, 0.88], [8.87, 11.02, 1.23], [8.43, 5.08, 8.11], [5.25, 7.84, 10.95], [9.18, 2.89, 5.2], [8.78, 9.6, 3.78], [4.7, 7.23, 7.88], [10.49, 7.56, 9.7], [5.96, 10.6, 0.88], [3.87, 8.21, 2.17], [10.71, 4.86, 2.13], [4.88, 0.29, 6.82], [4.5, 0.09, 3.92], [1.76, 6.74, 4.9], [7.21, 3.68, 1.69]], "Zr": [[3.74, 8.2, 9.48], [10.97, 6.73, 5.21], [7.66, 7.31, 4.32], [1.35, 5.1, 3.21]]}}, "density": {"method": "The volume that VASP's r²SCAN+rVV10 gave after the learned potential's quench.", "known_error": "It was 4% from the measured density (root mean square) in 45 oxide glasses and dense films.", "g_per_cm3": 7.69}, "thermal_conductivity": {"method": "Calculated by the harmonic theory of Allen and Feldman, in r²SCAN+rVV10 without spin, by our plane-wave PAW DFT code. That relaxed the cell's atoms again at its volume, to 0.003 eV/Å, and found its force constants by perturbation theory, at 500 eV and Γ. They were interpolated to 4×4×4 wavevectors, with the long-ranged forces of the Born charges. A mode's diffusivity sums its couplings to the others by the heat flux, and we gave that sum's delta function a Gaussian's standard deviation of 0.99 meV, which is four spacings of the lower half of the modes. The modes have Bose–Einstein statistics, and the structure is frozen at every temperature. Anharmonicity, the long free paths of sound waves, any electrons' heat and a film's interfaces are left out.", "known_error": "It usually reads low, and it failed its check on films. For about 55 bulk oxide glasses at room temperature, it gave a median 0.8 of the measured value, and 0.65 to 1.1 for eight in ten. About a quarter of those were measured as diffusivities, which we multiplied by our own heat capacities. For 19 oxide and nitride films the median was 0.8 too, but that range was 0.5 to 1.6, and it predicted the changes between one laboratory's films no better than assuming none. In–Zn and In–Ga–Zn oxides read 0.45 to 0.75, and no oxide of Hf or Zr could be checked. Other temperatures are nearly unchecked, and the cold values can be much lower still, as Si₃N₄'s was at 100 K.", "cautions": ["Some of these results are doubtful; see the notes after them."], "at_300_k_w_per_m_k": 0.735, "along_x_y_and_z_at_300_k_w_per_m_k": [0.717, 0.7, 0.79], "by_temperature_w_per_m_k": {"100 K": 0.404, "150 K": 0.532, "200 K": 0.624, "250 K": 0.69, "300 K": 0.735, "400 K": 0.791, "500 K": 0.822, "600 K": 0.84}, "notes_on_the_results": {"cautions": ["In this cell, some interpolated modes away from Γ are imaginary, and are left out."]}}, "dielectric_response": {"method": "Perturbation theory in r²SCAN+rVV10 by our DFT code, on a shifted 2×2×2 mesh, with the ions' part from the harmonic modes at Γ. One soft mode can dominate that part in a cell.", "known_error": "These weren't themselves checked against measurements. In 356 oxide cells both constants were a median 2% above those of a method in VASP, whose static constant erred by about 25% against measured oxides. That one was 1.6 to 1.8 times too high for five of nine films with much La or Zr, and only 0.4 to 0.6 of the four highest measured constants, those of Nb₂O₅, SrTa₂O₆, LaLuO₃ and a bismuth borate.", "electronic_dielectric_constant": 4.68, "static_dielectric_constant": 24.3, "mean_born_charges_e": {"Hf": 4.71, "La": 4.16, "N": -3.19, "O": -2.59, "Zr": 4.9}}, "run_times": ["r²SCAN+rVV10 relaxation, perturbation theory with a field and Allen–Feldman sums in our DFT code (97 atoms): 787 s on 16 vCPUs (AMD EPYC)."]}